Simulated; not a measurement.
{"property": "core-level binding energies and their shifts (XPS)", "surface": "bare RuAl(110)", "species": "WCl5 (tungsten pentachloride), after a reaction on the surface. It is split into Cl3W (bonded to the surface's Al and Ru) and 2 × Cl (bonded to the surface's Al and Ru). Within the adsorbate 2 W–Cl bonds opened.", "structure_from": "r²SCAN+rVV10 in our DFT code relaxed it, after a search with a learned potential. That search was for the whole adsorbate and met this product on the way, so other products may lie lower, and the barrier to it wasn't calculated. In that functional it lies at -5.20 eV from the clean slab and the free adsorbate.", "series": ["Core levels of the products of the adsorption of compounds of W on bare RuAl(110), changing the ligands", "Core levels of the products of the adsorption of the compounds MCl5 on bare RuAl(110), changing the central atom M", "Core levels of the products of the adsorption of WCl5 on bare silicides and aluminides, changing the compound"], "slab": "The slab was cut from the bulk crystal, with 4 atomic layers. The lowest 2 are held at the bulk's places. Here its cell has 32 Ru, 32 Al, W and 5 Cl in all, on 1.00 nm², which makes 1.00 of the added species per nm².", "definition": "A binding energy is the energy that takes one electron out of that atom's core shell, with the other electrons relaxed and the nuclei held, as in the main line of an X-ray photoelectron spectrum (XPS). It counts from the Fermi level. For a shift from a gas, the clean face's work function is added. A shift is this line less the other, so that a positive one is a higher binding energy. Its initial-state part is the change in the depth of the shell's Kohn–Sham level without a hole, and its final-state part is the rest, which is negative where the hole is better screened. Satellites, multiplets and vibrations are left out.", "method": "Plane-wave PAW DFT in VASP 6.6.1, in r²SCAN, RPBE and PBEsol, all on that one structure, with a cutoff of 450 eV, real-space projectors, Gaussian smearing of 0.15 eV, a Γ-centred 3×3 mesh, and the Coulomb kernel cut off across the vacuum. The PAW files are Ru, Al_GW, W_sv_GW and Cl_GW. Each energy is the difference of two self-consistent total energies, with and without the hole (ΔSCF). The hole is spherical and has no spin, and the rest of the core is frozen. The runs have no spin. The electron goes to the Fermi level. Our own classical correction, for a charge and its mirror image with the calculated dipole, takes out the repulsion of the hole's periodic images. Charges are Bader's, from critic2, and count the hole's own. They're only a rough guide to a shift, since a hole makes its atom's basin swell, and the border between two atoms of one element moves easily. So a species' gain of Bader electrons overstates what the hole draws from the slab, most of all where its atom is bonded to the surface. A bond here is a distance within about 0.4 Å of the sum of two covalent radii.", "scale": "The calculation gives only differences, so each functional is made to match one measured line of each element, which no shift depends on: W 4f7/2 at 31.4 eV from the Fermi level in tungsten (as given by the X-Ray Data Booklet); Cl 2p3/2 at 207.39 eV in HCl gas (as given by Beach, 1985); Ru 3d5/2 at 280 eV from the Fermi level in ruthenium (as given by the X-Ray Data Booklet); Al 2p3/2 at 72.7 eV from the Fermi level in aluminium (as given by Preobrajenski et al., 2021).", "known_errors": "Our lab check was on faces of metals, clean and with atoms or small molecules. r²SCAN missed 19 measured shifts of the substrate's own top atoms by 0.07 eV on average, or 20% of their mean size (RPBE by 0.06 eV and PBEsol by 0.06 eV), and by 0.1 at most, and had the right sign in 15 of the 15 of 0.2 eV or more. It missed 34 binding energies by 0.20 eV on average, or 0.05% (RPBE by 0.26 eV and PBEsol by 0.27 eV), and by 0.7 at most. In a change of those from one species or surface to another it missed by 0.29 eV, or 23% of the changes' mean size. That met our own marks. It had no case like this one, with such a species on this sort of substrate, so these values' errors may be larger. A transition metal's own line in a compound is less sure: r²SCAN missed 6 measured shifts of Ti, Cr, Fe and Co between gases by 0.45 eV on average, or 18% (HSE06 by 0.30 eV). The scale of W, Ru and Al is set in a metallic crystal, and carries over to other materials less well. On such scales r²SCAN's binding energies of gases were off from measurements by -0.1 to +0.1 eV for Sn, -1.2 to -0.3 eV for Ti, -1.1 to -0.3 eV for Cr, +0.3 to +0.4 eV for Fe and +0.2 to +0.9 eV for Co (at most 0.3%), and no other element was tested. A distance between such a line and another element's has that error too, and shifts between like compounds should be surer. On the molecules by which we chose the PAW files, r²SCAN's shifts differed on average from those of all-electron PySCF, whose whole core relaxes, by 0.07 eV for W (1%; 4 molecules; 0.03 eV in the final-state part alone), 0.09 eV for Cl (3%; 7 molecules; 0.03 eV in the final-state part alone), 0.34 eV for Ru (5%; 3 molecules; 0.07 eV in the final-state part alone) and 0.15 eV for Al (6%; 6 molecules; 0.09 eV in the final-state part alone). In tests on Al, Cu or Ru, a line moved by 0.02 eV on average and 0.07 at most with the holes twice as far apart, at the same coverage (6 holes, in PBEsol); by 0.01 eV on average and 0.02 at most with a finer k-mesh (6 holes, in PBEsol); by 0.04 eV on average and 0.14 at most with a cutoff of 600 eV and exact projectors (6 holes, in r²SCAN). At the top of a tall species the holes' distance moved one by 0.11 eV. No thicker slab of a metal was tested. No shift of a surface species from a free molecule was checked against measurements, and such a one also has the error of the face's vacuum level. The lines are for this coverage, and include the field of the species in the other cells. In three PBEsol tests outside metals, a quarter of the coverage moved a line by 0.14 to 0.37 eV, or 14 to 27% of the species' change to the vacuum level. A line also depends on its structure: bonds 0.02 Å shorter moved one molecule's Hf 4f by 0.22 eV.", "substrate": {"about": "Its own lines are of a hole in a supercell of 128 atoms of the bulk crystal, at the slab's calculated lattice. The scales' crystals have lattices of their own, so even a pure metal's line can differ a little from the one that sets its scale.", "binding_energy_eV": {"Ru 3d5/2": {"r²SCAN": 278.67, "RPBE": 278.71, "PBEsol": 278.68}, "Al 2p3/2": {"r²SCAN": 71.62, "RPBE": 71.71, "PBEsol": 71.67}}, "clean_face's_work_function_eV": {"r²SCAN": 4.75, "RPBE": 4.58, "PBEsol": 4.8}, "work_function_with_the_species_in_r²SCAN_eV": 4.93}, "lines": [{"line": "W 4f7/2", "atom": "W1", "which_is": "W in Cl3W, bonded to 3 Cl, and to 2 Ru and 2 Al of the surface", "atoms_like_it_with_itself": 1, "bond_lengths_ang": {"Cl": [2.27, 2.27, 2.41], "surface Ru": [2.35, 2.47], "surface Al": [3.02, 3.06]}, "height_over_the_clean_face's_outermost_heavy_atom_ang": 2.1, "binding_energy_eV": {"r²SCAN": 32.6, "RPBE": 32.53, "PBEsol": 32.52}, "shifts": [{"from": "free WF6's W bonded to 6 F", "eV": {"r²SCAN": -8.53, "RPBE": -8.06, "PBEsol": -7.86}, "initial-state_part_in_r²SCAN_eV": -4.09, "final-state_part_in_r²SCAN_eV": -4.44}], "in_r²SCAN": {"bader_charge_without_and_with_the_hole_e": [1.46, 0.99], "species'_gain_of_bader_electrons_with_the_hole": 1.3, "correction_for_the_hole's_images_already_included_eV": 0.0}}, {"line": "Cl 2p3/2", "atom": "Cl2", "which_is": "Cl, bonded to Al and 2 Ru of the surface", "atoms_like_it_with_itself": 2, "bond_lengths_ang": {"surface Al": [2.39], "surface Ru": [2.47, 2.5]}, "height_over_the_clean_face's_outermost_heavy_atom_ang": 1.9, "binding_energy_eV": {"r²SCAN": 198.88, "RPBE": 198.93, "PBEsol": 198.99}, "shifts": [{"from": "free HCl's Cl bonded to H", "eV": {"r²SCAN": -3.76, "RPBE": -3.88, "PBEsol": -3.6}, "initial-state_part_in_r²SCAN_eV": 0.63, "final-state_part_in_r²SCAN_eV": -4.39}], "in_r²SCAN": {"bader_charge_without_and_with_the_hole_e": [-0.64, -0.11], "species'_gain_of_bader_electrons_with_the_hole": 0.57, "correction_for_the_hole's_images_already_included_eV": 0.0}}, {"line": "Cl 2p3/2", "atom": "Cl3", "which_is": "Cl in Cl3W, bonded to W, and to Ru of the surface", "atoms_like_it_with_itself": 1, "bond_lengths_ang": {"W": [2.41], "surface Ru": [2.47]}, "height_over_the_clean_face's_outermost_heavy_atom_ang": 2.6, "binding_energy_eV": {"r²SCAN": 198.67, "RPBE": 198.73, "PBEsol": 198.77}, "shifts": [{"from": "free HCl's Cl bonded to H", "eV": {"r²SCAN": -3.97, "RPBE": -4.08, "PBEsol": -3.82}, "initial-state_part_in_r²SCAN_eV": 0.39, "final-state_part_in_r²SCAN_eV": -4.36}], "in_r²SCAN": {"bader_charge_without_and_with_the_hole_e": [-0.5, -0.02], "species'_gain_of_bader_electrons_with_the_hole": 0.74, "correction_for_the_hole's_images_already_included_eV": -0.01}}, {"line": "Cl 2p3/2", "atom": "Cl4", "which_is": "Cl in Cl3W, bonded to W", "atoms_like_it_with_itself": 2, "bond_lengths_ang": {"W": [2.27]}, "height_over_the_clean_face's_outermost_heavy_atom_ang": 3.3, "binding_energy_eV": {"r²SCAN": 198.74, "RPBE": 198.79, "PBEsol": 198.81}, "shifts": [{"from": "free HCl's Cl bonded to H", "eV": {"r²SCAN": -3.9, "RPBE": -4.02, "PBEsol": -3.78}, "initial-state_part_in_r²SCAN_eV": 0.14, "final-state_part_in_r²SCAN_eV": -4.04}], "in_r²SCAN": {"bader_charge_without_and_with_the_hole_e": [-0.51, 0.03], "species'_gain_of_bader_electrons_with_the_hole": 0.84, "range_of_the_like_atoms'_initial-state_shifts_from_this_one_eV": [0.0, 0.14], "correction_for_the_hole's_images_already_included_eV": -0.03}}, {"line": "Ru 3d5/2", "atom": "Ru5", "which_is": "surface Ru bonded to 6 Al and 4 Ru, and to W and Cl of the species", "atoms_like_it_with_itself": 2, "bond_lengths_ang": {"Al": [2.57, 2.63, 2.65, 2.7, 2.7, 2.76], "Ru": [2.9, 2.96, 3.08, 3.09], "species W": [2.35], "species Cl": [2.62]}, "height_over_the_clean_face's_outermost_heavy_atom_ang": 0.2, "binding_energy_eV": {"r²SCAN": 279.48, "RPBE": 279.48, "PBEsol": 279.44}, "shifts": [{"from": "the substrate's own line", "eV": {"r²SCAN": 0.82, "RPBE": 0.77, "PBEsol": 0.76}, "initial-state_part_in_r²SCAN_eV": 0.75, "final-state_part_in_r²SCAN_eV": 0.07}], "in_r²SCAN": {"bader_charge_without_and_with_the_hole_e": [-1.39, -1.32], "range_of_the_like_atoms'_initial-state_shifts_from_this_one_eV": [0.0, 0.12], "correction_for_the_hole's_images_already_included_eV": 0.0}}, {"line": "Al 2p3/2", "atom": "Al6", "which_is": "surface Al bonded to 6 Ru and 3 Al, and to Cl of the species", "atoms_like_it_with_itself": 2, "bond_lengths_ang": {"Ru": [2.52, 2.54, 2.55, 2.55, 2.68, 2.7], "Al": [2.88, 2.98, 3.0], "species Cl": [2.44]}, "height_over_the_clean_face's_outermost_heavy_atom_ang": 0.0, "binding_energy_eV": {"r²SCAN": 72.25, "RPBE": 72.32, "PBEsol": 72.29}, "shifts": [{"from": "the substrate's own line", "eV": {"r²SCAN": 0.63, "RPBE": 0.61, "PBEsol": 0.62}, "initial-state_part_in_r²SCAN_eV": 0.79, "final-state_part_in_r²SCAN_eV": -0.16}], "in_r²SCAN": {"bader_charge_without_and_with_the_hole_e": [1.87, 0.54], "correction_for_the_hole's_images_already_included_eV": 0.0}}, {"line": "Ru 3d5/2", "atom": "Ru7", "which_is": "surface Ru bonded to 6 Al and 4 Ru, and to Cl of the species", "atoms_like_it_with_itself": 3, "bond_lengths_ang": {"Al": [2.52, 2.52, 2.55, 2.57, 2.63, 2.72], "Ru": [2.9, 3.0, 3.01, 3.05], "species Cl": [2.47]}, "height_over_the_clean_face's_outermost_heavy_atom_ang": 0.0, "binding_energy_eV": {"r²SCAN": 278.64, "RPBE": 278.68, "PBEsol": 278.67}, "shifts": [{"from": "the substrate's own line", "eV": {"r²SCAN": -0.02, "RPBE": -0.03, "PBEsol": -0.02}, "initial-state_part_in_r²SCAN_eV": 0.08, "final-state_part_in_r²SCAN_eV": -0.1}], "in_r²SCAN": {"bader_charge_without_and_with_the_hole_e": [-1.58, -1.44], "range_of_the_like_atoms'_initial-state_shifts_from_this_one_eV": [-0.12, 0.05], "correction_for_the_hole's_images_already_included_eV": 0.0}}, {"line": "Al 2p3/2", "atom": "Al8", "which_is": "surface Al bonded to 6 Ru and 4 Al, and to W of the species", "atoms_like_it_with_itself": 2, "bond_lengths_ang": {"Ru": [2.49, 2.51, 2.55, 2.57, 2.58, 2.58], "Al": [2.9, 2.91, 2.94, 2.96], "species W": [3.06]}, "height_over_the_clean_face's_outermost_heavy_atom_ang": -0.1, "binding_energy_eV": {"r²SCAN": 71.91, "RPBE": 72.0, "PBEsol": 71.99}, "shifts": [{"from": "the substrate's own line", "eV": {"r²SCAN": 0.29, "RPBE": 0.3, "PBEsol": 0.32}, "initial-state_part_in_r²SCAN_eV": 0.47, "final-state_part_in_r²SCAN_eV": -0.18}], "in_r²SCAN": {"bader_charge_without_and_with_the_hole_e": [1.85, 0.39], "range_of_the_like_atoms'_initial-state_shifts_from_this_one_eV": [0.0, 0.08], "correction_for_the_hole's_images_already_included_eV": 0.0}}], "agreement_of_the_functionals": {"shifts_whose_sign_they_agree_on": 7, "shifts_whose_sign_they_disagree_on": 0, "other_shifts_within_0.1_eV_of_zero_in_one_or_more": 1, "their_mean_span": "0.19 eV, or 7% of the shifts' mean size"}, "clean_face's_top_atoms'_binding_energies_in_r²SCAN_eV": ["Ru bonded to 6 Al and 4 Ru, 0.0 Å deep: 278.53", "Al bonded to 6 Ru and 4 Al, 0.0 Å deep: 71.71", "Al bonded to 8 Ru and 6 Al, 2.1 Å deep: 71.68", "Ru bonded to 8 Al and 6 Ru, 2.1 Å deep: 278.81"], "structure": {"about": "In Å, with z along the outward normal. The atoms with lines are numbered, and the rest of the species and the slab's nearest atoms follow.", "cell_ang": [[11.907, 0.0, 0.0], [-5.954, 8.42, 0.0], [0.0, 0.0, 20.0]], "atoms": ["W1 0.00 0.00 0.00", "Cl2 0.18 -5.11 -0.22", "Cl3 2.36 -0.16 0.49", "Cl4 -0.49 -1.84 1.23", "Ru5 -1.35 -0.05 -1.92", "Al6 -2.86 2.18 -2.12", "Ru7 1.57 -4.23 -2.06", "Al8 0.12 -2.14 -2.19", "Cl -3.07 0.78 -0.13", "Cl -0.18 2.03 1.02", "Al 0.13 -6.54 -2.13", "Ru -4.24 -0.11 -2.08", "Ru 1.62 -0.06 -1.87", "Ru -1.36 -2.14 -4.19", "Ru -1.33 -4.28 -2.04", "Ru 1.61 -2.14 -4.20", "Al 3.08 -2.22 -2.16", "Ru -1.37 2.06 -4.17", "Ru -4.34 2.06 -4.19", "Ru -1.33 4.22 -2.13", "Al 0.12 -4.25 -4.18", "Al 3.09 -4.25 -4.21", "Al 0.14 2.11 -2.15", "Al -2.82 -2.23 -2.15", "Al 0.13 -0.04 -4.18", "Al -2.88 -0.05 -4.22", "Ru -1.44 -8.51 -2.14", "Al -2.85 -6.33 -2.15"]}, "run_times": ["the ground state of a slab in VASP, in PBEsol and then RPBE and then r²SCAN (70 atoms): 1,152 s on 16 vCPUs (AMD EPYC).", "a core hole of a slab in VASP, in PBEsol and then RPBE and then r²SCAN, 8 runs (70 atoms): 1,277 to 3,202 s each on 16 vCPUs (AMD EPYC, Intel Xeon)."]}